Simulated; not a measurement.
{"formula": "MgSi2B12", "space_group": "Pnma", "property": "Bader charges", "method": {"name": "r²SCAN, with Bader's analysis of the density", "program": "our DFT code", "known_error": "In our tests on over 100 crystals, our DFT code's and VASP's mean charges of an element differed by 0.01 e in the median, and by about 0.3 e at most, in perchlorates, where our DFT code's match a calculation with all the electrons."}, "notes": ["Sites are numbered by element in the order of the structure's list, and are given only where an element's atoms differ by 0.05 e or more.", "A Bader charge is not an oxidation state: in a salt it's usually smaller, and in an alloy it also counts how the atoms share the space.", "Our own script averages the atoms' charges, and gives any maximum of the density on a bond between two like atoms of a non-metal or metalloid to those atoms.", "The remaining notes are on the crystal's structure and ground state.", "The gap in r²SCAN is typically 20 to 30% too narrow, by our tests."], "values": {"mean_charges_e": {"Mg": 1.69, "Si": 1.99, "B": -0.47}, "charges_of_unlike_sites_e": {"Si1": 1.96, "Si2": 2.02, "B1": -0.66, "B2": -0.61, "B3": -0.72, "B4": -0.7, "B5": -0.72, "B6": -0.61, "B7": -0.03, "B8": -0.14}, "mean_basin_volumes_Å3": {"Mg": 5.3, "Si": 9.1, "B": 9.8}}, "structure": {"cell": {"a": 11.003, "b": 6.113, "c": 8.377}, "sites": [["Mg", "4c", 0.0709, 0.25, 0.1589], ["Si", "4c", 0.0817, 0.25, 0.8679], ["Si", "4c", 0.4155, 0.25, 0.1012], ["B", "4c", 0.1007, 0.25, 0.4454], ["B", "4c", 0.1534, 0.25, 0.6487], ["B", "4c", 0.3526, 0.25, 0.3454], ["B", "4c", 0.403, 0.25, 0.5569], ["B", "8d", 0.1693, 0.5148, 0.9668], ["B", "8d", 0.1728, 0.017, 0.5301], ["B", "8d", 0.2082, 0.5919, 0.1662], ["B", "8d", 0.213, 0.091, 0.3335]], "relaxed_in": "r²SCAN", "starting_structure": "a measured one from the Crystallography Open Database"}, "ground_state": {"method": "r²SCAN", "program": "our DFT code", "energy_above_hull_meV_per_atom": 0, "magnetic_order": "none"}, "run_times": {"this_property": ["Our DFT code, r²SCAN single point with Bader charges (60 atoms, 72 k-points): 33 s on 16 vCPUs (AMD EPYC)."]}}